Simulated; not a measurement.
{"formula": "LaAgTa2O7", "space_group": "I-4m2", "property": "second-order optical susceptibility", "method": {"name": "r²SCAN perturbation theory to third order, for the electrons at low frequency with the ions held", "program": "The DFT code, with our own scripts for the figures over directions", "known_error": "In our tests on 17 crystals with gaps over 1.5 eV in r²SCAN, a main entry was typically 15% from the one measured with infrared light and at worst 3 times it, in NaNO₂, and small entries were far rougher."}, "notes": ["The response has local fields but no excitons, and keeps r²SCAN's own gap, which is about 1.9 eV on its k-mesh, though a mesh can miss the band edges.", "d is half of χ⁽²⁾, in Voigt's notation with x, y and z along a, b and c. Symmetry, and Kleinman's at low frequency, gives the entries that aren't listed, and all change sign in the inverted crystal.", "A powder's d is Kurtz and Perry's root mean square over orientations, which ignores phase matching. The largest d is a size, without its sign.", "Miller's ratio is the powder's d over the cube of the mean linear susceptibility.", "The values leave out spin–orbit coupling.", "The remaining notes are on the crystal's structure and ground state.", "r²SCAN puts Cu's and Ag's filled d levels too high, so such a compound's gap is typically 0.8 to 1.5 eV too narrow, and can close.", "With spin–orbit coupling a gap in r²SCAN is usually too narrow, so it needn't be nearer the real one than the gap without."], "structure": {"cell": {"a": 3.886, "c": 21.496}, "sites": [["Ag", "2a", 0, 0, 0], ["La", "2c", 0, 0.5, 0.25], ["Ta", "4f", 0, 0.5, 0.6446], ["O", "2d", 0, 0.5, 0.75], ["O", "4e", 0, 0, 0.1637], ["O", "4e", 0, 0, 0.3352], ["O", "4f", 0, 0.5, 0.5613]], "relaxed_in": "r²SCAN", "starting_structure": "a calculated one from the Materials Project"}, "values": {"powder_d_pm_per_V": 1.25, "largest_d_with_pump_and_harmonic_polarised_alike_pm_per_V": 1.71, "light_polarised_for_that_d": "at θ = 55° from z and φ = 0° from x", "d_pm_per_V": {"d31": -1.48}, "refractive_indices_for_light_polarised": {"across c": 2.075, "along c": 2.103}, "miller_ratio_pm_per_V": 0.033}, "ground_state": {"method": "r²SCAN", "program": "dft", "energy_above_hull_meV_per_atom": 57, "magnetic_order": "none"}, "run_times": {"this_property": ["r²SCAN DFPT Raman tensors and χ⁽²⁾ with their ground state (11 atoms, 72 k-points, 243-point k-mesh for the density and further k-points of its own for the field's response): 1.7 min on 16 vCPUs (Intel Xeon)."]}}